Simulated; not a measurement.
{"material": "amorphous Si₈₇B₁₃ oxide", "family": "silicate glasses and oxynitrides", "design": {"base": "Si", "second": "B", "second_percent": 13, "third": null, "third_percent": 0, "fourth": null, "fourth_percent": 0, "nitrogen": 0}, "nominal_atomic_percent": {"B": 4.43, "O": 65.93, "Si": 29.64}, "method": "The learned potential PET-MAD-S 1.6 cooled 6 melts of about 99 atoms (starting temperature 4400 to 4500 K) at 120 K/ps, with its pressure corrected to DFT's, to 45% of their starting temperature, and then to 300 K in a few ps. r²SCAN+rVV10 then relaxed each glass's atoms and volume at 0 K. Springs kept the hot anions from pairing. So fast a quench leaves more disorder than a real glass has, and the composition may really crystallise or unmix. VASP then calculated the cells in r²SCAN+rVV10 at one k-point, without spin. A cell counts as relaxed if no force is over 0.15 eV/Å. A learned potential proposes how the ions follow a strain or a field, and directions in which it slides are pinned. That can leave one cell's modulus a fifth too high. The moduli are Voigt's averages, an upper bound. Neighbours are counted within 1.32 times the cation's usual distance to its three nearest anions, and their means are over the cations. The mean bond length averages each kind of bond's median. The formation energy is from the elements' crystals and molecules, whose runs had their own cutoff and k-meshes, with no correction. The electrons' responses are plain r²SCAN's. The spectrum is of independent electrons on a finer mesh, with the empty bands raised by HSE06's shift. Tauc's line is fitted where α is 30,000 to 200,000 per cm, and no gap is given where it ends well below the cells' lowest transitions. The index is at 633 nm, from ε∞ in a finite field, with that spectrum's dispersion.", "check_against_measurements": {"summary": "Against measurements on dense films and bulk glasses of oxides and oxynitrides, this method's mean error, and its root-mean-square error in a change, were: density 1% low and 5% (45 cases); Young's modulus 18% low and 21% (29 cases); index 1% high and 3% (34 cases); dielectric constant κ 3% low and 37% (76 cases); Tauc gap 13% low and 23% (31 cases, and 1 with no value). Over amorphous materials of all sorts, they were 1% high and 2% for 50 bond lengths, and 1% high and 13% for 53 coordination numbers. No formation energy or thermal conductivity was compared.", "properties": {"density": {"bar": "met", "least_change_taken_as_resolved": "12%"}, "Young's modulus": {"bar": "missed, with an error in a change of 21% (23% among films), against a bar of 11% and 64% for predicting no change", "least_change_taken_as_resolved": "26%"}, "refractive index": {"bar": "missed, with an error in a change of 4.1% among films, against a bar of 3.5% and 19% for predicting no change", "least_change_taken_as_resolved": "7%"}, "dielectric constant κ": {"bar": "missed, with an error in a change of 37% (45% among films), against a bar of 15% and 90% for predicting no change", "least_change_taken_as_resolved": "57%"}, "Tauc gap": {"bar": "missed, with an error in a change of 23%, against a bar of 9% and 39% for predicting no change", "least_change_taken_as_resolved": "26%"}, "mean bond length": {"bar": "missed, with an error in a change of 2.7% among films, against a bar of 2% and 22% for predicting no change", "least_change_taken_as_resolved": "4%"}, "mean coordination number": {"bar": "missed, with an error in a change of 13% (15% among films), against a bar of 10% and 69% for predicting no change", "least_change_taken_as_resolved": "17%"}}}, "caution": "Some of these results are doubtful; see the notes after them.", "density_g_per_cm3": {"mean": 2.155, "standard_error": 0.045, "cells": 6}, "youngs_modulus_gpa": {"mean": 61.12, "standard_error": 3.355, "cells": 6}, "refractive_index": {"mean": 1.461, "standard_error": 0.014, "cells": 4}, "static_dielectric_constant": {"mean": 3.682, "standard_error": 0.118, "cells": 4}, "tauc_gap_ev": {"mean": 8.22, "standard_error": 0.211, "cells": 4}, "mean_coordination": {"mean": 3.862, "standard_error": 0.009, "cells": 6}, "mean_bond_length_angstrom": {"mean": 1.595, "standard_error": 0.002, "cells": 6}, "formation_energy_ev_per_atom": {"mean": -2.921, "standard_error": 0.006, "cells": 6}, "reuss_lower_bound_on_youngs_modulus_gpa": 53.696, "neighbours": {"B": {"O": {"number": 2.923, "median_distance_angstrom": 1.37}}, "O": {"B": {"number": 0.193, "median_distance_angstrom": 1.37}, "Si": {"number": 1.802, "median_distance_angstrom": 1.62}}, "Si": {"O": {"number": 4.0, "median_distance_angstrom": 1.62}}}, "spectrum": {"note": "Near and below the gap it includes the defect states that so fast a quench leaves.", "photon_energy_ev": [7.2, 7.7, 8.2, 8.7, 9.2, 9.7, 10.2, 10.7, 11.2], "epsilon_2": [0.0, 0.005, 0.027, 0.099, 0.28, 0.626, 1.042, 1.28, 1.577]}, "notes_on_the_results": {"known_limit": "Over the 6 cells of amorphous Si₈₇B₁₃ oxide, 2 of the 26 B atoms have only two neighbours. The learned potential's fast quench often leaves such atoms, so boron's coordination here, and the properties that depend on it, needn't be a real glass's.", "remarks": ["HSE06's highest filled and lowest empty levels at Γ, which may be a defect's, lie 7.32, 7.22, 7.33, 7.32 eV apart in the cells. It puts the six levels on each side of the gap 1.14 eV further apart, on average, than r²SCAN does.", "Tauc's line is fitted to the cells' mean r²SCAN spectrum of independent electrons, raised by that much, where α is 30,000 to 200,000 cm⁻¹. α first reaches 10,000 cm⁻¹ at 8.35 eV and 100,000 cm⁻¹ at 9.40 eV.", "The cells' own indices are 1.440, 1.444, 1.458, 1.502, and those cells' mean density is 2.183 g/cm³."]}, "run_times": ["melt and quench on the learned potential PET-MAD-S 1.6 (with VASP's single points, to correct its pressure), 5 runs (97 to 102 atoms): 2,701 to 5,239 s each on 4 vCPUs (AMD EPYC, Intel Xeon).", "r²SCAN+rVV10 relaxation in VASP, 6 runs (97 to 102 atoms): 236 to 524 s each on 16 vCPUs (AMD EPYC, Intel Xeon).", "r²SCAN response to a field in VASP, 4 runs (97 to 102 atoms): 847 to 1,665 s each on 16 vCPUs (AMD EPYC, Intel Xeon).", "r²SCAN response to a field in VASP (again, by damped steps, as the Born charges had missed their sum rule), 4 runs (97 to 102 atoms): 1,022 to 1,862 s each on 16 vCPUs (AMD EPYC, Intel Xeon).", "r²SCAN+rVV10 force constants in VASP, 4 runs (97 to 102 atoms): 443 to 650 s each on 16 vCPUs (AMD EPYC).", "r²SCAN+rVV10 elastic constants in VASP, 6 runs (97 to 102 atoms): 584 to 1,221 s each on 16 vCPUs (AMD EPYC, Intel Xeon).", "HSE06 levels in VASP, 4 runs (97 to 102 atoms): 112 to 153 s each on 16 vCPUs (AMD EPYC, Intel Xeon).", "r²SCAN optical spectrum in VASP, 4 runs (97 to 102 atoms): 346 to 620 s each on 16 vCPUs (AMD EPYC, Intel Xeon).", "melt and quench on the learned potential PET-MAD-S 1.6 (97 atoms): 2,787 s on 4 vCPUs (Intel Xeon)."]}